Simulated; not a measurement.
{"formula": "C13H13NO2", "space_group": "P-1", "property": "Bader charges", "method": {"name": "r²SCAN+rVV10, with Bader's analysis of the density", "program": "our DFT code", "known_error": "In our tests on over 100 crystals, our DFT code's and VASP's mean charges of an element differed by 0.01 e in the median, and by about 0.3 e at most, in perchlorates, where our DFT code's match a calculation with all the electrons."}, "notes": ["Sites are numbered by element in the order of the structure's list, and are given only where an element's atoms differ by 0.05 e or more.", "A Bader charge is not an oxidation state: in a salt it's usually smaller, and in an alloy it also counts how the atoms share the space.", "Our own script averages the atoms' charges, and gives any maximum of the density on a bond between two like atoms of a non-metal or metalloid to those atoms.", "The remaining notes are on the crystal's structure and ground state.", "In a crystal of molecules, the gap in r²SCAN+rVV10 was typically 35 to 45% narrower than by G₀W₀ in our tests."], "structure": {"cell": {"a": 7.285, "b": 7.231, "c": 10.737, "alpha": 81.45, "beta": 86.81, "gamma": 62.56}, "sites": [["C", "2i", 0.0321, 0.2091, 0.0715], ["C", "2i", 0.0485, 0.8124, 0.6963], ["C", "2i", 0.0717, 0.2108, 0.1922], ["C", "2i", 0.1639, 0.2355, 0.9741], ["C", "2i", 0.2051, 0.2415, 0.6331], ["C", "2i", 0.2523, 0.2549, 0.7651], ["C", "2i", 0.3197, 0.3164, 0.5312], ["C", "2i", 0.3331, 0.2626, 0.0084], ["C", "2i", 0.3737, 0.2607, 0.1392], ["C", "2i", 0.4257, 0.2825, 0.7908], ["C", "2i", 0.436, 0.6912, 0.3121], ["C", "2i", 0.4631, 0.2872, 0.9148], ["C", "2i", 0.4536, 0.7744, 0.4309], ["H", "2i", 0.0394, 0.0371, 0.363], ["H", "2i", 0.0372, 0.3257, 0.6187], ["H", "2i", 0.0991, 0.8126, 0.9506], ["H", "2i", 0.0791, 0.6886, 0.6391], ["H", "2i", 0.1936, 0.8023, 0.7256], ["H", "2i", 0.2499, 0.0752, 0.6294], ["H", "2i", 0.2512, 0.4884, 0.5173], ["H", "2i", 0.2769, 0.7657, 0.2756], ["H", "2i", 0.3039, 0.2723, 0.4409], ["H", "2i", 0.3663, 0.735, 0.5072], ["H", "2i", 0.3865, 0.9462, 0.4136], ["H", "2i", 0.4067, 0.691, 0.0602], ["H", "2i", 0.4785, 0.5233, 0.3337], ["O", "2i", 0.2367, 0.2357, 0.2253], ["O", "2i", 0.5159, 0.2781, 0.1803], ["N", "2i", 0.1247, 0.2334, 0.8537]], "relaxed_in": "r²SCAN+rVV10", "starting_structure": "a measured one from the Crystallography Open Database"}, "values": {"mean_charges_e": {"C": 0.24, "H": 0.04, "O": -1.2, "N": -1.28}, "charges_of_unlike_sites_e": {"C1": 0.05, "C2": -0.01, "C3": 0.43, "C4": 0.57, "C5": 0.0, "C6": 0.57, "C7": 0.02, "C8": -0.01, "C9": 1.54, "C10": -0.01, "C11": 0.01, "C12": -0.02, "C13": 0.02, "H1": 0.04, "H2": 0.03, "H3": 0.1, "H4": 0.03, "H5": 0.1, "H6": 0.04, "H7": -0.02, "H8": 0.03, "H9": 0.03, "H10": -0.01, "H11": 0.01, "H12": 0.09, "H13": 0.04, "O1": -1.17, "O2": -1.23}, "mean_basin_volumes_Å3": {"C": 8.8, "H": 6.4, "O": 15.8, "N": 17.8}}, "ground_state": {"method": "r²SCAN+rVV10", "program": "our DFT code", "energy_above_hull_meV_per_atom": 157, "magnetic_order": "none"}, "notes_on_the_results": {"notes": ["The remaining notes are on the crystal's structure and ground state.", "Its volume ends 8% smaller than in the measured structure from which it began. The calculation leaves out thermal and zero-point expansion."]}, "run_times": {"this_property": ["Our DFT code, r²SCAN+rVV10 single point with Bader charges (58 atoms, 75 k-points): 49 s on 16 vCPUs (Intel Xeon)."]}}